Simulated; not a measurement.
{"formula": "BaGdFe2O5", "space_group": "Pmma", "property": "surface energy and band edges", "of": {"face": "(0 0 1)", "terminations": ["Fe, with Fe at 0.11 Å and 4 O at 0.45 Å beneath it as cut", "Ba2O2, with Fe at 1.92 Å beneath it as cut"]}, "method": {"name": "r²SCAN+U (U = 2.5 eV on Fe) on a slab", "program": "dft"}, "notes": ["The cut breaks 25.5 Ba–O (3.04 to 3.16 Å) and 6.4 Fe–O (1.89 to 2.07 Å) bonds per nm², for the two new faces together.", "The slab's two sides differ, so its energy and stress are their means, and any pair of numbers is in the order of the terminations.", "With a U, the d or f electrons at a face may have several states, and no other was sought.", "The slab is bare and stoichiometric. A learned potential (PET-OMat, with Tb for Gd) chose its cut.", "The remaining notes are on the crystal's structure and ground state.", "In our tests on oxides, the gap in r²SCAN with a U missed measured ones by 0.5 eV on average, and was about as often too wide as too narrow.", "r²SCAN+U can choose the wrong magnetic order, or give one to a crystal that really has none."], "caution": "Some of these results are doubtful; see the notes after them.", "structure": {"cell": {"a": 8.117, "b": 3.861, "c": 7.597}, "sites": [["Ba", "2a", 0, 0, 0], ["Gd", "2c", 0, 0, 0.5], ["Fe", "2f", 0.25, 0.5, 0.2529], ["Fe", "2f", 0.25, 0.5, 0.7326], ["O", "2e", 0.25, 0, 0.3114], ["O", "2e", 0.25, 0, 0.6811], ["O", "2f", 0.25, 0.5, 0.0046], ["O", "4j", 0.0131, 0.5, 0.3087]], "relaxed_in": "r²SCAN+U (U = 2.5 eV on Fe)", "starting_structure": "a measured one from the Crystallography Open Database", "slab": {"atoms": 108, "thickness_A": 22.8, "surface_cell": {"a": 7.72, "b": 8.12, "gamma": 90.0}}}, "values": {"mean_surface_energy_J_per_m2": null, "ionisation_energy_eV": null, "electron_affinity_eV": null}, "ground_state": {"method": "r²SCAN+U", "program": "dft", "energy_above_hull_meV_per_atom": 12, "magnetic_order": "antiferromagnetic"}, "notes_on_the_results": {"notes": ["Those differ slightly, which adds to the error of any difference between the runs, and can by itself fail a check.", "As cut, the slab has an electric field inside, from a polar cut or from charge that passes between its sides, and it wasn't relaxed. Another termination of this face needn't have one. Such a field tilts a slab's levels, and makes its energy depend on its thickness. So its figures are unreliable, and none is given as a value.", "The remaining notes are on the crystal's structure and ground state.", "The lowest calculated mixture of competing phases rests on the fitted energy of Fe, with which that metal's compounds are usually off by 0.1 eV for each of its atoms, and seldom by over 0.3. Alloys and other metal-rich compounds of Fe are left out in r²SCAN+U, and one of them might lower the mixture."], "on_the_method": {"known_error": "None applies, since it gives no value."}}, "run_times": {"this_property": ["The learned potential PET-OMat, first guess at the structure, which DFT may not use (36 atoms): 8 s on 4 vCPUs (AMD EPYC).", "The learned potential PET-OMat, screening and relaxations of candidate slabs, 5 runs: from 9 s (at most 96 atoms) to 6.7 min (at most 200 atoms, 7 faces) on 16 vCPUs (AMD EPYC), summing to 17 min.", "r²SCAN+U single point (108 atoms, 9 k-points, spin-polarised, cell with vacuum): 28 min on 32 vCPUs (Intel Xeon).", "r²SCAN+U single point, 11 runs (spin-polarised): from 39 s (36 atoms, 36 k-points) to 28 min (108 atoms, 6 k-points, cell with vacuum) on 16 vCPUs, summing to 72 min.", "r²SCAN+U single point (108 atoms, 49 k-points, spin-polarised, cell with vacuum): 61 min on 32 vCPUs (Intel Xeon).", "r²SCAN+U single point, with its SCF unconverged, 2 runs (108 atoms, 6 k-points, spin-polarised, cell with vacuum): 74 min to 3.2 h each on 32 vCPUs (Intel Xeon).", "r²SCAN+U single point, out of memory, 2 runs (108 atoms, spin-polarised, cell with vacuum): 10 s (6 k-points) and 25 s (35 k-points) on 32 vCPUs (Intel Xeon).", "r²SCAN+U relaxation in a fixed cell, 2 runs (spin-polarised, cell with vacuum): 56 min (72 atoms, 6 k-points, 8 steps) and 4.1 h (108 atoms, 3 k-points, 15 steps) on 16 vCPUs (Intel Xeon).", "r²SCAN+U relaxation in a fixed cell, 3 runs (spin-polarised): from 3.6 min (36 atoms, 42 k-points, 7 steps) to 14 min (108 atoms, 6 k-points, cell with vacuum, 6 steps) on 16 vCPUs (Intel Xeon), summing to 22 min.", "r²SCAN+U relaxation in a fixed cell (180 atoms, 3 k-points, spin-polarised, cell with vacuum, 7 steps): 10 min on 32 vCPUs (Intel Xeon).", "r²SCAN+U single point with band energies, 3 runs (spin-polarised): from 44 s (36 atoms, 3×3×3 k-mesh, bands at 1 k-point) to 44 min (180 atoms, 6 k-points, bands at 17 k-points, cell with vacuum) on 16 vCPUs (Intel Xeon), summing to 55 min.", "HSE06 single point with band energies (36 atoms, 3×3×3 k-mesh, bands at 4 k-points, spin-polarised): 3.7 min on 32 vCPUs (Intel Xeon).", "HSE06 single point, with its SCF unconverged, 3 runs (spin-polarised, cell with vacuum): from 29 min (72 atoms, 4 k-points) to 75 min (108 atoms, 2 k-points) on 32 vCPUs (Intel Xeon), summing to 2.5 h.", "HSE06 single point (72 atoms, 4 k-points, spin-polarised, cell with vacuum): 2.5 h on 32 vCPUs (Intel Xeon).", "Together these used 484 vCPU-hours.", "These runs were for 5 cuts of its faces together."]}}